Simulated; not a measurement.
{"material": "amorphous Al₅₄Si₄₆ oxynitride with 14% N", "family": "amorphous high-κ oxides", "design": {"base": "Al", "second": "Si", "second_percent": 46, "third": null, "third_percent": 0, "fourth": null, "fourth_percent": 0, "nitrogen": 14}, "nominal_atomic_percent": {"Al": 20.64, "N": 8.65, "O": 53.14, "Si": 17.58}, "method": "One cell of this glass, which learned potentials quenched from the melt and DFT then relaxed. One cell's values scatter about the glass's. Springs kept the hot anions from pairing. So fast a quench leaves more disorder than a real glass has, and the composition may really crystallise or unmix. VASP then calculated the cells in r²SCAN+rVV10 at one k-point, without spin. A cell counts as relaxed if no force is over 0.15 eV/Å. A learned potential proposes how the ions follow a strain or a field, and directions in which it slides are pinned. That can leave one cell's modulus a fifth too high. The moduli are Voigt's averages, an upper bound. Neighbours are counted within 1.32 times the cation's usual distance to its three nearest anions, and their means are over the cations. The mean bond length averages each kind of bond's median. The formation energy is from the elements' crystals and molecules, whose runs had their own cutoff and k-meshes, with no correction. The electrons' responses are plain r²SCAN's. The spectrum is of independent electrons on a finer mesh, with the empty bands raised by HSE06's shift. Tauc's line is fitted where α is 30,000 to 200,000 per cm, and no gap is given where it ends well below the cells' lowest transitions. The index is at 633 nm, from ε∞ in a finite field, with that spectrum's dispersion.", "check_against_measurements": {"summary": "Against measurements on dense films and bulk glasses of oxides and oxynitrides, this method's mean error, and its root-mean-square error in a change, were: density 1% low and 5% (45 cases); Young's modulus 18% low and 21% (29 cases); index 1% high and 3% (34 cases); dielectric constant κ 3% low and 37% (76 cases); Tauc gap 13% low and 23% (31 cases, and 1 with no value). Over amorphous materials of all sorts, they were 1% high and 2% for 50 bond lengths, and 1% high and 13% for 53 coordination numbers. No formation energy or thermal conductivity was compared.", "properties": {"density": {"bar": "met", "least_change_taken_as_resolved": "12%"}, "Young's modulus": {"bar": "missed, with an error in a change of 21% (23% among films), against a bar of 11% and 64% for predicting no change", "least_change_taken_as_resolved": "26%"}, "refractive index": {"bar": "missed, with an error in a change of 4.1% among films, against a bar of 3.5% and 19% for predicting no change", "least_change_taken_as_resolved": "7%"}, "dielectric constant κ": {"bar": "missed, with an error in a change of 37% (45% among films), against a bar of 15% and 90% for predicting no change", "least_change_taken_as_resolved": "57%"}, "Tauc gap": {"bar": "missed, with an error in a change of 23%, against a bar of 9% and 39% for predicting no change", "least_change_taken_as_resolved": "26%"}, "mean bond length": {"bar": "missed, with an error in a change of 2.7% among films, against a bar of 2% and 22% for predicting no change", "least_change_taken_as_resolved": "4%"}, "mean coordination number": {"bar": "missed, with an error in a change of 13% (15% among films), against a bar of 10% and 69% for predicting no change", "least_change_taken_as_resolved": "17%"}}}, "atoms_in_the_cell": {"Al": 21, "N": 9, "O": 54, "Si": 18}, "density_g_per_cm3": 2.566, "youngs_modulus_gpa": 94.998, "mean_coordination": 4.026, "mean_bond_length_angstrom": 1.733, "formation_energy_ev_per_atom": -2.734, "static_dielectric_constant": 5.743, "refractive_index": 1.607, "tauc_gap_ev": 5.772, "bulk_modulus_gpa": 73.983, "shear_modulus_gpa": 36.936, "electronic_dielectric_constant": 2.543, "hse06_gap_between_levels_at_gamma_ev": 4.896, "failures": [], "structure_from_the_learned_potential": {"cubic_cell_side_angstrom": 11.02, "positions_angstrom": {"Al": [[8.89, 7.095, 2.516], [2.564, 4.19, 0.088], [1.23, 6.369, 9.219], [10.965, 8.485, 10.997], [7.399, 1.341, 9.126], [0.996, 8.758, 5.594], [4.524, 5.052, 4.897], [6.242, 8.982, 8.75], [10.734, 9.31, 2.409], [2.678, 1.242, 7.113], [8.761, 9.435, 8.799], [2.268, 9.944, 0.034], [4.283, 1.456, 0.108], [8.806, 6.703, 9.332], [5.945, 2.545, 4.829], [1.958, 3.08, 4.649], [2.415, 6.082, 6.191], [6.555, 4.292, 7.425], [9.959, 4.391, 4.138], [9.019, 8.761, 4.834], [2.296, 7.078, 1.128]], "N": [[3.321, 5.61, 0.846], [10.337, 1.952, 1.636], [8.104, 5.34, 7.514], [10.487, 3.337, 8.07], [3.29, 8.568, 0.652], [2.003, 1.818, 3.247], [10.845, 8.702, 4.138], [7.76, 7.932, 8.278], [1.147, 0.847, 8.066]], "O": [[10.146, 6.088, 3.596], [4.109, 6.594, 5.834], [2.109, 6.468, 7.805], [3.978, 10.862, 3.581], [2.49, 9.109, 4.89], [4.704, 5.423, 3.252], [2.792, 4.565, 5.274], [1.457, 4.592, 9.697], [8.67, 1.598, 10.292], [1.085, 9.558, 9.722], [0.667, 9.283, 7.16], [7.945, 3.43, 0.914], [7.973, 5.834, 1.882], [8.105, 8.209, 3.509], [5.487, 7.167, 1.441], [5.701, 1.782, 9.732], [3.851, 2.295, 7.811], [5.836, 4.715, 0.844], [10.146, 3.814, 10.727], [1.399, 2.36, 6.177], [1.116, 7.138, 10.773], [0.867, 9.623, 1.125], [9.963, 10.593, 8.621], [8.579, 10.23, 5.668], [9.773, 1.393, 6.576], [10.11, 7.88, 1.499], [9.562, 4.002, 5.75], [10.465, 5.86, 9.072], [4.396, 1.677, 1.786], [1.479, 3.336, 1.065], [5.758, 4.073, 5.821], [6.536, 7.001, 6.011], [7.271, 10.549, 8.807], [9.18, 7.476, 6.033], [3.266, 0.225, 10.617], [9.474, 10.396, 2.073], [3.533, 0.072, 6.211], [7.875, 5.633, 10.295], [6.22, 3.167, 3.232], [7.299, 1.557, 5.368], [7.812, 1.332, 2.243], [3.707, 3.027, 10.382], [1.507, 6.978, 2.674], [9.666, 1.036, 4.114], [5.82, 8.877, 10.431], [7.718, 2.861, 7.821], [1.094, 6.863, 5.328], [0.497, 3.681, 3.638], [4.19, 2.277, 4.498], [5.005, 8.442, 7.687], [5.038, 9.075, 5.171], [8.769, 3.609, 3.273], [5.366, 4.278, 8.652], [9.566, 8.263, 9.943]], "Si": [[3.648, 1.386, 3.183], [7.929, 6.948, 6.858], [9.038, 3.878, 7.243], [0.821, 2.613, 2.305], [0.507, 10.326, 8.38], [9.341, 0.857, 2.546], [0.132, 1.939, 7.237], [4.64, 2.919, 9.028], [5.155, 7.849, 6.201], [7.585, 2.912, 2.534], [9.363, 2.562, 0.337], [7.398, 5.052, 0.655], [0.428, 7.076, 3.824], [4.78, 5.659, 1.672], [10.887, 4.268, 9.397], [8.74, 0.788, 5.443], [4.858, 8.262, 0.485], [3.749, 10.072, 4.984]]}}, "structure_relaxed_by_dft": {"cubic_cell_side_angstrom": 11.01, "positions_angstrom": {"Al": [[8.885, 7.082, 2.52], [2.554, 4.178, 0.082], [1.228, 6.371, 9.213], [10.956, 8.483, 10.994], [7.395, 1.344, 9.099], [0.998, 8.733, 5.604], [4.521, 5.05, 4.888], [6.232, 8.983, 8.733], [10.72, 9.31, 2.411], [2.684, 1.248, 7.106], [8.748, 9.43, 8.799], [2.26, 9.942, 0.035], [4.29, 1.458, 0.098], [8.803, 6.713, 9.34], [5.915, 2.536, 4.828], [1.994, 3.057, 4.631], [2.418, 6.066, 6.184], [6.552, 4.283, 7.412], [9.971, 4.379, 4.127], [9.019, 8.746, 4.842], [2.294, 7.07, 1.127]], "N": [[3.316, 5.604, 0.829], [10.314, 1.95, 1.632], [8.099, 5.317, 7.482], [10.486, 3.328, 8.074], [3.282, 8.567, 0.659], [1.989, 1.783, 3.231], [10.845, 8.691, 4.139], [7.753, 7.921, 8.272], [1.151, 0.837, 8.05]], "O": [[10.141, 6.079, 3.586], [4.106, 6.588, 5.824], [2.107, 6.466, 7.795], [3.978, 10.84, 3.583], [2.506, 9.09, 4.932], [4.708, 5.434, 3.247], [2.796, 4.561, 5.258], [1.45, 4.597, 9.695], [8.649, 1.603, 10.281], [1.077, 9.547, 9.721], [0.645, 9.261, 7.163], [7.931, 3.431, 0.919], [7.971, 5.84, 1.855], [8.1, 8.181, 3.53], [5.483, 7.156, 1.421], [5.698, 1.785, 9.722], [3.846, 2.316, 7.8], [5.826, 4.699, 0.84], [10.122, 3.829, 10.726], [1.408, 2.356, 6.163], [1.107, 7.131, 10.773], [0.861, 9.634, 1.133], [9.946, 10.593, 8.623], [8.582, 10.218, 5.67], [9.76, 1.404, 6.571], [10.103, 7.877, 1.509], [9.62, 4.01, 5.751], [10.448, 5.865, 9.062], [4.405, 1.666, 1.78], [1.476, 3.311, 1.05], [5.738, 4.061, 5.818], [6.54, 6.988, 6.005], [7.258, 10.543, 8.787], [9.19, 7.469, 6.043], [3.248, 0.239, 10.607], [9.446, 10.383, 2.094], [3.563, 0.081, 6.217], [7.862, 5.61, 10.261], [6.195, 3.173, 3.236], [7.278, 1.554, 5.362], [7.791, 1.34, 2.248], [3.706, 3.027, 10.374], [1.513, 6.976, 2.671], [9.648, 1.052, 4.115], [5.812, 8.879, 10.415], [7.71, 2.845, 7.816], [1.097, 6.848, 5.322], [0.512, 3.674, 3.621], [4.154, 2.28, 4.484], [4.996, 8.423, 7.675], [5.059, 9.066, 5.159], [8.744, 3.623, 3.287], [5.37, 4.294, 8.651], [9.553, 8.267, 9.95]], "Si": [[3.635, 1.365, 3.165], [7.933, 6.931, 6.856], [9.044, 3.866, 7.229], [0.818, 2.599, 2.297], [0.5, 10.319, 8.378], [9.321, 0.863, 2.547], [0.14, 1.937, 7.229], [4.64, 2.931, 9.02], [5.159, 7.834, 6.187], [7.565, 2.921, 2.541], [9.345, 2.565, 0.335], [7.385, 5.047, 0.639], [0.431, 7.069, 3.818], [4.77, 5.65, 1.662], [10.87, 4.272, 9.395], [8.725, 0.791, 5.443], [4.849, 8.263, 0.479], [3.765, 10.06, 4.994]]}}, "run_times": ["melt and quench on the learned potential PET-MAD-S 1.6 (with VASP's single points, to correct its pressure), 6 runs (97 to 102 atoms): 3,414 to 7,618 s each on 4 vCPUs (AMD EPYC, Intel Xeon).", "r²SCAN+rVV10 relaxation in VASP, 6 runs (97 to 102 atoms): 201 to 536 s each on 16 vCPUs (AMD EPYC, Intel Xeon).", "r²SCAN response to a field in VASP, 4 runs (97 to 102 atoms): 532 to 1,075 s each on 16 vCPUs (AMD EPYC, Intel Xeon).", "r²SCAN+rVV10 force constants in VASP, 4 runs (97 to 102 atoms): 427 to 621 s each on 16 vCPUs (AMD EPYC, Intel Xeon).", "r²SCAN+rVV10 elastic constants in VASP, 6 runs (97 to 102 atoms): 605 to 947 s each on 16 vCPUs (AMD EPYC, Intel Xeon).", "HSE06 levels in VASP, 4 runs (97 to 102 atoms): 84 to 169 s each on 16 vCPUs (AMD EPYC).", "r²SCAN optical spectrum in VASP, 4 runs (97 to 102 atoms): 330 to 715 s each on 16 vCPUs (AMD EPYC, Intel Xeon)."]}